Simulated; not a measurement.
{"formula": "Cu2MnSnSe2S2", "space_group": "C2", "property": "magnetic ground state among collinear orders", "method": {"name": "r²SCAN", "program": "dft", "known_error": "On insulators without a U in our tests, it told rightly whether a magnet has a net moment or is an antiferromagnet in 124 of 135, missed measured ordered moments by 0.4 μB on average, and gave an order to 9 of 22 that really have none. Its competing phases and elements may have used one too. Put on one zero, their energies agreed within 0.13 meV per atom in nine of ten, but about one magnetic run in fifty ended in another state."}, "notes": ["The moments are spins alone, and a site's is that within a sphere whose radius is about 0.4 of its atom's shortest bond.", "The values with spin–orbit coupling rest on a further run, with no atom moved and the spins started along c. All the others leave it out."], "caution": "Some of these results are doubtful; see the notes after them.", "values": {"magnetic_order": "antiferromagnetic", "kind_of_order_is_decided_in_this_method": true, "net_moment_μB_per_formula_unit": 0.0, "site_moments_μB": {"Mn": [4.17, -4.17]}, "with_spin_orbit": {"sizes_of_spin_moments_μB": {"Mn": 4.16}}, "without_it_on_the_same_k_points": {"sizes_of_spin_moments_μB": {"Mn": 4.17}}, "list_of_orders": [{"order": "the ground state's order (spins opposed in none of the Mn–Mn pairs at 5.61 Å, all at 5.63 Å, none at 6.82 Å and all at 6.84 Å)", "energy_meV_per_magnetic_atom": -12.6}, {"order": "spins opposed in all of the Mn–Mn pairs at 5.61 Å, none at 5.63 Å, half at 6.82 Å and half at 6.84 Å", "energy_meV_per_magnetic_atom": -12.5}, {"order": "spins opposed in none of the Mn–Mn pairs at 5.61 Å, all at 5.63 Å, all at 6.82 Å and none at 6.84 Å", "energy_meV_per_magnetic_atom": -12.0}, {"order": "spins opposed in all of the Mn–Mn pairs at 5.61 Å, all at 5.63 Å, half at 6.82 Å and half at 6.84 Å", "energy_meV_per_magnetic_atom": -5.1}, {"order": "parallel spins", "energy_meV_per_magnetic_atom": 0}]}, "structure": {"cell": {"a": 12.428, "b": 5.614, "c": 5.63, "beta": 116.69}, "sites": [["Cu", "4c", 0.2503, 0, 0.2788], ["Mn", "2a", 0, 0.4815, 0], ["Sn", "2b", 0, 0.0066, 0.5], ["Se", "4c", 0.138, 0.746, 0.8919], ["S", "4c", 0.1333, 0.2512, 0.3821]], "relaxed_in": "r²SCAN", "starting_structure": "a calculated one from the Open Quantum Materials Database"}, "ground_state": {"method": "r²SCAN", "program": "dft", "energy_above_hull_meV_per_atom": 25}, "notes_on_the_results": {"notes": ["By their coarse meshes of k-points, the list's energies can be several meV off.", "Spins are parallel out to 5.61 Å, and opposed in all of the Mn–Mn pairs at 5.63 Å and in none at 6.82 Å. The spins form alternating (001) layers, 5.0 Å apart.", "This is the lowest state found from six collinear starts. The list's distances and energies, per Mn, are from rougher runs with fewer k-points, on the structure relaxed from parallel spins. With the full k-points, and relaxed only where that promised a gain, this state lies 12.3 meV per Mn below parallel spins. Relaxing this order promised next to no gain, so its structure is the one to which the parallel start relaxed. The list leaves out further states, from −3.4 up. In the list, the state at 0 is a metal.", "Without a U, the gap in r²SCAN of a compound with moments on an open d shell can be several times too narrow."]}}